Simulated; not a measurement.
{"formula": "Y6Rh2Al", "space_group": "Immm", "property": "a calculation that gave no result", "of": {"calculation": "a search for hops in a learned potential", "settings": {"ion": "Y", "by": "vacancy"}}, "method": {"name": "a search for hops in a learned potential, for the crystal as relaxed in r²SCAN", "program": "UPET 0.3.1, and the DFT code"}, "structure": {"cell": {"a": 9.38, "b": 9.607, "c": 10.268}, "sites": [["Y", "8l", 0, 0.304, 0.2379], ["Y", "8m", 0.1913, 0, 0.1713], ["Y", "8n", 0.2844, 0.3206, 0], ["Rh", "4g", 0, 0.1723, 0], ["Rh", "4i", 0, 0, 0.3699], ["Al", "2b", 0, 0.5, 0.5], ["Al", "2d", 0.5, 0, 0.5]], "relaxed_in": "r²SCAN", "starting_structure": "a calculated one from the Alexandria database"}, "ground_state": {"method": "r²SCAN", "program": "dft", "energy_above_hull_meV_per_atom": 5, "magnetic_order": "none"}, "notes_on_the_results": {"notes": ["No barrier is given for Y by vacancies, since the lowest path that was found between Y's own sites needs a hop of 3.58 Å, while Al's lie 3.08 Å from them, so that a cycle of jumps through those, which isn't tried, may be lower. So DFT had no sound path to calculate. The search ran in the learned potential PET-MAD, in a supercell of 72 atoms that repeats every 13.4 Å, with the crystal's lattice held. The vacancy and its saddles were then relaxed again in a cell of 288 atoms (19.2 Å), whose energies are given. The vacancy is lowest at Y1. It is 0.32 eV higher at Y2 and 0.46 eV higher at Y3. Energies are counted from the vacancy's lowest form. The vacancy's lowest hops are one from Y1 to Y2, of 3.58 Å, with its saddle at 0.68 eV; one from Y2 to Y2, of 3.52 Å along c, at 0.68 eV; one from Y3 to Y3, of 3.45 Å along b, at 0.83 eV; one from Y1 to Y2, of 3.50 Å, at 0.89 eV; one from Y1 to Y3, of 3.57 Å, at 0.92 eV. Of 16 candidate hops, 6 were followed to a saddle. As the potential relaxes them, without DFT, the hops that it followed to a saddle cross the crystal in all three directions at 0.89 eV, which fails a check and may be far off. That figure doesn't count as a value. Every barrier, place, length and energy here, but the perfect crystal's, comes from structures that the learned potential relaxed and DFT didn't. Within one search, any second potential only recalculates the energies, with no atom moved, and its figures aren't given here."]}, "run_times": {"this_calculation": ["The learned potential PET-MAD, relaxations and nudged elastic bands for a vacancy's hops, then single points of the smaller cell in PET-OMat (71 atoms, at least 6 paths, minima and saddles relaxed again with 287 atoms): 3.5 min on 16 vCPUs (Intel Xeon)."]}}